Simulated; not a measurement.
{"formula": "NbTeSe2", "space_group": "P2/m", "property": "orbital make-up of the electronic states", "method": {"name": "r²SCAN+rVV10, with Löwdin's projections of the states", "program": "our DFT code", "known_error": "In our tests on 61 crystals, our DFT code and VASP agreed within 0.05 eV on a centre and 1 point on a share nine times in ten, but another choice of orbitals often changes a share by 10 to 60% of itself, and typically moves a centre by 0.1 eV, or by 0.3 for an early metal's d and 0.7 for a metal's p."}, "notes": ["Our DFT code projects the states on free atoms' orbitals, made orthogonal by Löwdin's method, and our own script averages over energy, so counts and shares are approximate.", "A shell's centre is the mean energy of the middle 80% of its filled states, over all its element's atoms, and its marks are the means around their 10% and 90% points. Its count includes its share of the bonds, so a formally empty shell has one too.", "Energies are from the Fermi level, and states are counted down to −17 eV. A shell may have gaps between its marks, so its centre is a mean and needn't be a level. Weight in a distant band can pull a mark far out, and the centre too.", "Densities of states are of both spins, and are converged to about 5%, except beside narrow peaks and in dips. Those at the Fermi level are averaged over about 0.1 eV, so beside a steep edge they take in its tail.", "The rest of the states lies in shells that aren't named, such as most elements' outer s, or in no orbital, as between the atoms. Most metals' empty p shells aren't projected on, so their neighbours' counts and shares take in part of that weight.", "These states are calculated without spin–orbit coupling, which would split Se 4p and Te 5p."], "structure": {"cell": {"a": 6.027, "b": 3.395, "c": 10.217, "beta": 100.44}, "sites": [["Nb", "1a", 0, 0, 0], ["Nb", "1e", 0.5, 0.5, 0], ["Te", "2m", 0.2278, 0, 0.5393], ["Se", "2m", 0.382, 0, 0.1667], ["Se", "2n", 0.1185, 0.5, 0.834]], "relaxed_in": "r²SCAN+rVV10", "starting_structure": "a calculated one from the Alexandria database"}, "values": {"filled_shells": {"Nb 4d": {"electrons_per_atom": 4.1, "centre_eV": null, "lower_mark_eV": null, "upper_mark_eV": -0.6}, "Te 5s": {"electrons_per_atom": 1.9, "centre_eV": -11.11, "lower_mark_eV": -12.9, "upper_mark_eV": -7.4}, "Te 5p": {"electrons_per_atom": 4.1, "centre_eV": -2.58, "lower_mark_eV": -5.8, "upper_mark_eV": -0.5}, "Se 4p": {"electrons_per_atom": 4.3, "centre_eV": -3.51, "lower_mark_eV": -5.3, "upper_mark_eV": -1.4}}, "states_at_the_fermi_level_per_eV_per_atom": 0.52, "mean_states_per_eV_per_atom_in_ranges_from_the_fermi_level": {"−1.5 to 0 eV": 0.5, "−0.3 to 0 eV": 0.47, "0 to 0.3 eV": 0.56, "0 to 1.5 eV": 0.55}, "shares_at_the_fermi_level_percent": {"Nb 4d": 48, "Te 5p": 28, "Se 4p": 19, "Te 5s": 1, "the rest": 4}, "states_at_the_fermi_level_per_eV_per_atom_of_its_element": {"Nb 4d": 1.01, "Te 5s": 0.014, "Te 5p": 0.59, "Se 4p": 0.2}}, "ground_state": {"method": "r²SCAN+rVV10", "program": "our DFT code", "energy_above_hull_meV_per_atom": 106, "magnetic_order": "none"}, "notes_on_the_results": {"notes": ["Part of Nb 4d lies far down, among the s bands, which pull its lower mark down to −8.6 eV, and can pull its centre too, which comes out at −3.29 eV, so neither is given as a value.", "Within 1.5 eV of the Fermi level the density of states, per eV and atom and averaged over about 0.1 eV, is highest (0.78) at the lower end of that range. Within 1.5 eV of the Fermi level it is lowest (0.33) at −1.10 eV."]}, "run_times": {"this_property": ["Our DFT code, r²SCAN+rVV10 single point with density of states (8 atoms, 264 k-points, 1,463-point k-mesh for the density of states): 33 s on 16 vCPUs (AMD EPYC)."]}}